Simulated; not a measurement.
{"formula": "Ba5PdN", "space_group": "C2/c", "property": "magnetic ground state among collinear orders", "method": {"name": "r²SCAN", "program": "dft", "known_error": "On metals with no moment on V to Ni or in an f shell in our tests, it told rightly whether a magnet has a net moment or is an antiferromagnet in 4 of 7, gave moments to 7 of 18 that have no magnetic order, and made weak magnets' moments several times too large. Its competing phases and elements may have used any of our builds. Put on one zero, their energies agreed within 0.13 meV per atom in nine of ten, but about one magnetic run in fifty ended in another state."}, "notes": ["r²SCAN can give a metal moments that are too large, or that the real one lacks, and can choose the wrong order."], "caution": "Some of these results are doubtful; see the notes after them.", "values": {"magnetic_order": "ferromagnetic", "kind_of_order_is_decided_in_this_method": false, "net_moment_μB_per_formula_unit": 0.27, "magnetisation_T": 0.009, "spin_polarisation_at_fermi_level_percent": -13, "list_of_orders": [{"order": "parallel spins", "energy_meV_per_magnetic_atom": 0}, {"order": "no moments", "energy_meV_per_magnetic_atom": 103}]}, "structure": {"cell": {"a": 12.003, "b": 11.695, "c": 11.92, "beta": 119.98}, "sites": [["Ba", "4e", 0, 0.6664, 0.25], ["Ba", "8f", 0.0949, 0.2725, 0.1559], ["Ba", "8f", 0.1742, 0.0243, 0.4243], ["Pd", "4c", 0.25, 0.25, 0], ["N", "4e", 0, 0.1393, 0.25]], "relaxed_in": "r²SCAN", "starting_structure": "a calculated one from the Alexandria database"}, "ground_state": {"method": "r²SCAN", "program": "dft", "energy_above_hull_meV_per_atom": 62}, "notes_on_the_results": {"notes": ["By their coarse meshes of k-points, the list's energies can be several meV off.", "The polarisation is averaged over about 0.1 eV, and is negative since it favours the minority spin.", "The magnetic order is undecided, since no order with opposed spins was tried. The values are for parallel spins. The moment lies between the atoms.", "This is the lowest state found from two collinear starts. The list's distances and energies, per Pd, are from rougher runs with fewer k-points, on the structure relaxed from parallel spins. With the two compared states relaxed and with the full k-points, the best other state lies 89 meV per Pd higher. Most of the moment lies outside the spheres of the atoms that count as magnetic, so these energies aren't couplings between those atoms' spins."]}}